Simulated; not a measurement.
{"material": "amorphous Sc₂O₃ on InSb", "family": "amorphous insulators on silicon, germanium and other cubic channels", "design": {"channel": "InSb", "host": "Sc", "guest": null, "share": 0.2, "nitrogen": 0}, "what": "one periodic stack of amorphous Sc₂O₃ and InSb(001), with two interfaces", "formula": "In48Sc74O123Sb40", "method": "A stack is periodic, with two abrupt interfaces on InSb(001), and has no native oxide, interlayer, hydrogen or fixed charge. Both of the channel's faces end in In. The insulator has just enough extra anions to take the electrons of the faces' cut bonds. The insulator was melted and quenched between the faces by the learned potential PET-MAD, with every mass set to 25 u, under restraints that keep the channel whole, its back bonds free of anions, the anions apart and the film unpolarised. Then r²SCAN relaxed it for up to about eight steps at one k-point, with the channel's inner planes held, and lined up the two sides by the potentials at their atoms. The insulator's edges are medians over 6 cells of the glass alone, which PET-MAD quenched and r²SCAN relaxed. They are from PBE0 with 1/ε∞ of exact exchange, in one snapshot of PET-MAD's zero-point and 300 K vibrations. The channel's edges are HSE06's at r²SCAN's lattice, with the valence edge raised as spin–orbit coupling raises r²SCAN's. The code is our DFT code, but for the channel's lattice and spin–orbit shift and the glass's ε∞, which are VASP's.", "check_against_measurements": {"summary": "This method failed its check, against internal photoemission from one group on 12 channels and photoemission from seven groups on silicon. Between channels, a change in the insulator's conduction edge over the channel's valence edge was 0.68 eV off (root mean square), where 0.5 was allowed and predicting no change gives 0.70. A change of insulator was 0.69 eV off for electrons, against 0.64, and 0.87 for holes, against 0.92. Without silica, both were about twice as far off as predicting no change. Against internal photoemission, the conduction edges of insulators other than silica lay 0.5 eV too low on silicon, on average, and 0.5 eV too high on germanium. Barriers for holes were 0.7 eV too high on average, and Al₂O₃'s and HfO₂'s on silicon 0.9 to 2.3 eV too high. Nine of the alloy channels weren't compared, SiGe among them. The channel's gap, which the barrier for electrons subtracts, is unchecked, as are the density, the permittivity and the bonds.", "properties": {}}, "caveats": ["The potential feels no long-range field, and it sets where the ions near the interface end up, and so the interface's dipole. Melting eight pairs again in r²SCAN moved their mean barriers by up to 0.7 eV, and the standard errors leave that out.", "A stack has a gap if r²SCAN gives it over 0.3 eV at its one k-point. The others are averaged in, and the mean is unsound if they are the majority.", "By our own rule, a cell is partly crystallised if its cations' strongest Bragg peak is over half a perfect crystal's. Glassy ones have 0.15 to 0.4 of it, and some lie between.", "The hybrid's gaps of these glasses can miss those of real films by about 2 eV either way. Silica's is 9.9 eV against a measured 8.9 (Afanas'ev and Stesmans, 2000)."], "caution": "Some of these results are doubtful; see the notes after them.", "this_stack": {"electron_barrier_ev": 2.806, "hole_barrier_ev": 2.955, "r2scan_gap_at_one_k_point_ev": 1.049}, "mean_of_all_stacks": {"electron_barrier_ev": 3.278, "hole_barrier_ev": 2.483, "percent_with_a_gap": 90.0}, "partly_crystallised": false, "strongest_bragg_peak_of_the_cations": 0.245, "mean_atom_of_the_channel_faces": {"bonds_to_insulator_anions": 2.188, "bonds_to_insulator_cations": 0.438, "bonds_along_the_face": 0.0, "share_with_under_four_bonds": 0.0}, "largest_force_left_ev_angstrom": 0.072, "quench_ps": 14.4, "structure_from_learned_potential": {"lattice_angstrom": [[13.113, 0.0, 0.0], [0.0, 13.113, 0.0], [0.0, 0.0, 33.812]], "sites_fractional": [["In", 0.992, 0.9979, 0.4716], ["In", 0.2442, 0.1937, 0.4749], ["In", 0.0435, 0.5124, 0.4793], ["In", 0.2517, 0.7341, 0.4813], ["In", 0.5297, 0.0032, 0.4834], ["In", 0.7164, 0.2374, 0.4884], ["In", 0.5013, 0.4751, 0.4941], ["In", 0.8101, 0.7751, 0.5149], ["Sb", 0.142, 0.362, 0.4357], ["Sb", 0.3892, 0.0999, 0.4287], ["Sb", 0.1305, 0.8668, 0.4346], ["Sb", 0.3902, 0.614, 0.4394], ["Sb", 0.629, 0.3821, 0.4364], ["Sb", 0.8572, 0.1338, 0.436], ["Sb", 0.6506, 0.8576, 0.4451], ["Sb", 0.8733, 0.6277, 0.4473], ["In", 0.998, 0.2507, 0.3893], ["In", 0.2451, 0.994, 0.3849], ["In", 0.9947, 0.7438, 0.3899], ["In", 0.2552, 0.5029, 0.3883], ["In", 0.5018, 0.2528, 0.3882], ["In", 0.7424, 0.9942, 0.3892], ["In", 0.5089, 0.7543, 0.3915], ["In", 0.7562, 0.5081, 0.3893], ["Sb", 0.125, 0.125, 0.3393], ["Sb", 0.375, 0.375, 0.3393], ["Sb", 0.125, 0.625, 0.3393], ["Sb", 0.375, 0.875, 0.3393], ["Sb", 0.625, 0.125, 0.3393], ["Sb", 0.875, 0.375, 0.3393], ["Sb", 0.625, 0.625, 0.3393], ["Sb", 0.875, 0.875, 0.3393], ["In", 0.0, 0.0, 0.2909], ["In", 0.25, 0.25, 0.2909], ["In", 0.0, 0.5, 0.2909], ["In", 0.25, 0.75, 0.2909], ["In", 0.5, 0.0, 0.2909], ["In", 0.75, 0.25, 0.2909], ["In", 0.5, 0.5, 0.2909], ["In", 0.75, 0.75, 0.2909], ["Sb", 0.125, 0.375, 0.2424], ["Sb", 0.375, 0.125, 0.2424], ["Sb", 0.125, 0.875, 0.2424], ["Sb", 0.375, 0.625, 0.2424], ["Sb", 0.625, 0.375, 0.2424], ["Sb", 0.875, 0.125, 0.2424], ["Sb", 0.625, 0.875, 0.2424], ["Sb", 0.875, 0.625, 0.2424], ["In", 0.0, 0.25, 0.1939], ["In", 0.25, 0.0, 0.1939], ["In", 0.0, 0.75, 0.1939], ["In", 0.25, 0.5, 0.1939], ["In", 0.5, 0.25, 0.1939], ["In", 0.75, 0.0, 0.1939], ["In", 0.5, 0.75, 0.1939], ["In", 0.75, 0.5, 0.1939], ["Sb", 0.125, 0.125, 0.1454], ["Sb", 0.375, 0.375, 0.1454], ["Sb", 0.125, 0.625, 0.1454], ["Sb", 0.375, 0.875, 0.1454], ["Sb", 0.625, 0.125, 0.1454], ["Sb", 0.875, 0.375, 0.1454], ["Sb", 0.625, 0.625, 0.1454], ["Sb", 0.875, 0.875, 0.1454], ["In", 0.998, 0.0022, 0.0941], ["In", 0.2471, 0.2521, 0.0963], ["In", 0.9998, 0.5013, 0.0962], ["In", 0.2456, 0.7512, 0.0965], ["In", 0.5047, 0.9982, 0.0953], ["In", 0.7497, 0.2502, 0.0943], ["In", 0.503, 0.4949, 0.0961], ["In", 0.7416, 0.7608, 0.0952], ["Sb", 0.1299, 0.3827, 0.0458], ["Sb", 0.3792, 0.1313, 0.0487], ["Sb", 0.1126, 0.8641, 0.0486], ["Sb", 0.3777, 0.6242, 0.0514], ["Sb", 0.6185, 0.3697, 0.043], ["Sb", 0.8758, 0.1366, 0.0402], ["Sb", 0.6177, 0.8759, 0.0406], ["Sb", 0.8729, 0.6335, 0.0492], ["In", 0.9938, 0.286, 0.994], ["In", 0.279, 0.9674, 0.0138], ["In", 0.0121, 0.712, 0.9929], ["In", 0.2479, 0.5221, 0.9993], ["In", 0.5028, 0.2332, 0.9916], ["In", 0.721, 0.0314, 0.995], ["In", 0.475, 0.746, 0.9944], ["In", 0.7187, 0.5373, 0.0061], ["Sc", 0.2315, 0.3599, 0.6516], ["Sc", 0.1633, 0.8724, 0.6252], ["O", 0.0991, 0.3467, 0.8575], ["Sc", 0.018, 0.7345, 0.7099], ["Sc", 0.2013, 0.5987, 0.6452], ["Sc", 0.7174, 0.9815, 0.7204], ["Sc", 0.0006, 0.2968, 0.8999], ["O", 0.3225, 0.4973, 0.6542], ["O", 0.3325, 0.0602, 0.8296], ["Sc", 0.0398, 0.3858, 0.5803], ["Sc", 0.6132, 0.3704, 0.8039], ["O", 0.1431, 0.3067, 0.5518], ["O", 0.1883, 0.217, 0.6381], ["O", 0.4946, 0.5563, 0.5465], ["Sc", 0.252, 0.2179, 0.5769], ["Sc", 0.1852, 0.6529, 0.7616], ["O", 0.4929, 0.3111, 0.8365], ["O", 0.2513, 0.7122, 0.9037], ["O", 0.1512, 0.6404, 0.9873], ["Sc", 0.0451, 0.1932, 0.5331], ["O", 0.2619, 0.7449, 0.6458], ["O", 0.8676, 0.7472, 0.7224], ["Sc", 0.9921, 0.5211, 0.6561], ["O", 0.0483, 0.9621, 0.7435], ["Sc", 0.9555, 0.7474, 0.6091], ["Sc", 0.6605, 0.0022, 0.807], ["O", 0.3896, 0.8237, 0.7559], ["O", 0.2645, 0.687, 0.8092], ["Sc", 0.5903, 0.596, 0.8306], ["Sc", 0.1618, 0.2358, 0.8265], ["O", 0.6024, 0.6334, 0.9862], ["O", 0.4611, 0.0296, 0.5378], ["O", 0.5228, 0.3478, 0.5302], ["O", 0.1414, 0.6272, 0.4962], ["O", 0.372, 0.8368, 0.8542], ["Sc", 0.8169, 0.4771, 0.8285], ["O", 0.7613, 0.3082, 0.8085], ["Sc", 0.5164, 0.116, 0.7102], ["Sc", 0.4841, 0.1965, 0.5362], ["Sc", 0.0179, 0.8533, 0.8008], ["O", 0.908, 0.9028, 0.5133], ["O", 0.423, 0.0319, 0.6735], ["Sc", 0.3891, 0.414, 0.8118], ["O", 0.6937, 0.023, 0.5965], ["O", 0.008, 0.1481, 0.6889], ["Sc", 0.8831, 0.5071, 0.9215], ["Sc", 0.0028, 0.9765, 0.6845], ["Sc", 0.199, 0.943, 0.7484], ["O", 0.5879, 0.1053, 0.9761], ["Sc", 0.3603, 0.4935, 0.7119], ["Sc", 0.3998, 0.4962, 0.5983], ["O", 0.8813, 0.6445, 0.6508], ["O", 0.3325, 0.211, 0.5258], ["O", 0.4328, 0.176, 0.7543], ["O", 0.6485, 0.6994, 0.8811], ["O", 0.7877, 0.2732, 0.7059], ["Sc", 0.4111, 0.9947, 0.5905], ["O", 0.3457, 0.8448, 0.9807], ["Sc", 0.7735, 0.732, 0.7674], ["Sc", 0.5389, 0.9225, 0.6668], ["Sc", 0.6063, 0.6362, 0.5739], ["O", 0.9035, 0.4762, 0.6075], ["O", 0.1749, 0.9138, 0.8876], ["O", 0.4609, 0.6567, 0.8561], ["O", 0.6616, 0.7011, 0.7181], ["O", 0.0574, 0.7682, 0.8493], ["O", 0.9407, 0.3169, 0.542], ["O", 0.5175, 0.4163, 0.6192], ["Sc", 0.2287, 0.8458, 0.9405], ["O", 0.8689, 0.3845, 0.8763], ["O", 0.4986, 0.5537, 0.7053], ["O", 0.5023, 0.4883, 0.9126], ["O", 0.975, 0.6109, 0.9437], ["O", 0.1219, 0.2818, 0.7646], ["O", 0.5188, 0.4921, 0.7965], ["O", 0.6928, 0.098, 0.7592], ["Sc", 0.8749, 0.5329, 0.5545], ["O", 0.0844, 0.5738, 0.8693], ["Sc", 0.5091, 0.7877, 0.8876], ["O", 0.8612, 0.5956, 0.867], ["Sc", 0.7668, 0.732, 0.6756], ["Sc", 0.4089, 0.7411, 0.8071], ["O", 0.6391, 0.3889, 0.7465], ["O", 0.6959, 0.8649, 0.6578], ["O", 0.558, 0.961, 0.727], ["O", 0.2129, 0.3945, 0.7097], ["O", 0.734, 0.0358, 0.9316], ["O", 0.0251, 0.8284, 0.663], ["O", 0.3, 0.2757, 0.809], ["O", 0.6729, 0.6586, 0.63], ["O", 0.2614, 0.7445, 0.5425], ["Sc", 0.7975, 0.7337, 0.8674], ["O", 0.9191, 0.1591, 0.7705], ["O", 0.9614, 0.0154, 0.6263], ["O", 0.082, 0.7895, 0.9418], ["O", 0.7223, 0.5889, 0.7922], ["O", 0.2587, 0.5235, 0.9371], ["O", 0.9795, 0.9571, 0.8416], ["O", 0.1747, 0.895, 0.8039], ["O", 0.1307, 0.1113, 0.5724], ["Sc", 0.6726, 0.8741, 0.5945], ["Sc", 0.6195, 0.5491, 0.7426], ["O", 0.9506, 0.3822, 0.9471], ["O", 0.5519, 0.2208, 0.5914], ["O", 0.7424, 0.5251, 0.9436], ["Sc", 0.1644, 0.4784, 0.8403], ["O", 0.8086, 0.165, 0.6331], ["O", 0.376, 0.3924, 0.7543], ["O", 0.1895, 0.8061, 0.7232], ["Sc", 0.7863, 0.2592, 0.8641], ["O", 0.52, 0.8926, 0.6084], ["O", 0.2212, 0.1016, 0.7279], ["O", 0.2059, 0.995, 0.96], ["O", 0.6449, 0.0551, 0.6732], ["O", 0.3478, 0.253, 0.6819], ["O", 0.5854, 0.1505, 0.4945], ["Sc", 0.8541, 0.2286, 0.5775], ["O", 0.8555, 0.8469, 0.8967], ["O", 0.5463, 0.0895, 0.8304], ["Sc", 0.6258, 0.369, 0.5773], ["Sc", 0.6671, 0.3577, 0.6879], ["Sc", 0.1896, 0.017, 0.8428], ["O", 0.0592, 0.2112, 0.9461], ["O", 0.4871, 0.2429, 0.9303], ["O", 0.0283, 0.5136, 0.543], ["O", 0.0998, 0.1236, 0.4854], ["O", 0.2691, 0.5922, 0.589], ["Sc", 0.216, 0.7825, 0.852], ["Sc", 0.9122, 0.2616, 0.671], ["Sc", 0.7584, 0.5169, 0.6322], ["O", 0.8874, 0.6803, 0.5579], ["O", 0.0564, 0.8505, 0.583], ["Sc", 0.2945, 0.2673, 0.7408], ["Sc", 0.6053, 0.5948, 0.9295], ["Sc", 0.1306, 0.624, 0.9264], ["O", 0.6606, 0.234, 0.893], ["O", 0.1566, 0.1395, 0.8763], ["Sc", 0.3448, 0.7421, 0.5928], ["O", 0.5473, 0.8833, 0.8134], ["O", 0.5267, 0.9516, 0.8978], ["Sc", 0.4529, 0.9694, 0.846], ["O", 0.5649, 0.2384, 0.6735], ["O", 0.329, 0.3475, 0.6021], ["O", 0.729, 0.2749, 0.548], ["O", 0.7127, 0.5183, 0.5704], ["Sc", 0.4481, 0.275, 0.6324], ["Sc", 0.4258, 0.1763, 0.8119], ["O", 0.1585, 0.0052, 0.6555], ["O", 0.0977, 0.1051, 0.8045], ["Sc", 0.3693, 0.5776, 0.9006], ["O", 0.0847, 0.6001, 0.696], ["O", 0.712, 0.8761, 0.7664], ["O", 0.9809, 0.9995, 0.9215], ["O", 0.7003, 0.5104, 0.6869], ["O", 0.0758, 0.649, 0.6111], ["O", 0.2974, 0.6274, 0.7219], ["O", 0.9776, 0.3987, 0.6937], ["Sc", 0.1473, 0.6351, 0.5562], ["Sc", 0.7853, 0.2198, 0.7595], ["Sc", 0.5464, 0.6539, 0.666], ["O", 0.9399, 0.5064, 0.799], ["Sc", 0.5475, 0.3445, 0.894], ["O", 0.7831, 0.0484, 0.8397], ["Sc", 0.2831, 0.1102, 0.667], ["O", 0.7206, 0.3628, 0.6288], ["Sc", 0.0846, 0.4183, 0.7394], ["Sc", 0.9411, 0.0936, 0.8233], ["O", 0.8682, 0.7559, 0.8143], ["Sc", 0.3325, 0.7662, 0.7046], ["O", 0.1523, 0.5111, 0.7816], ["Sc", 0.5939, 0.0984, 0.917], ["O", 0.4702, 0.6511, 0.6126], ["O", 0.9172, 0.1796, 0.8729], ["Sc", 0.9501, 0.9564, 0.5684], ["O", 0.5437, 0.6871, 0.7831], ["Sc", 0.9845, 0.632, 0.8254], ["Sc", 0.8431, 0.0024, 0.8947], ["O", 0.8411, 0.8701, 0.5979], ["Sc", 0.8099, 0.0026, 0.6378], ["O", 0.853, 0.9807, 0.6943], ["O", 0.4736, 0.7005, 0.9326], ["Sc", 0.6566, 0.1572, 0.6289], ["O", 0.3128, 0.4876, 0.8541], ["O", 0.6709, 0.7644, 0.5495], ["O", 0.9807, 0.2634, 0.6164], ["O", 0.3006, 0.8948, 0.5972], ["Sc", 0.5519, 0.8206, 0.7513], ["Sc", 0.0679, 0.1438, 0.7456], ["O", 0.9229, 0.1078, 0.5519], ["O", 0.4834, 0.785, 0.6863], ["Sc", 0.1096, 0.0777, 0.9281], ["O", 0.659, 0.4527, 0.8518], ["Sc", 0.0149, 0.8631, 0.8959], ["Sc", 0.0677, 0.1308, 0.6252], ["O", 0.0439, 0.714, 0.7713], ["O", 0.3631, 0.1351, 0.6091], ["O", 0.1185, 0.4546, 0.6303]]}, "structure_after_r2scan": {"lattice_angstrom": [[13.113, 0.0, 0.0], [0.0, 13.113, 0.0], [0.0, 0.0, 33.812]], "sites_fractional": [["In", 0.9927, 0.9977, 0.4757], ["In", 0.2472, 0.1933, 0.4755], ["In", 0.0468, 0.511, 0.4813], ["In", 0.2562, 0.7335, 0.4818], ["In", 0.5254, 0.9961, 0.4831], ["In", 0.7181, 0.2264, 0.4878], ["In", 0.5054, 0.4684, 0.4958], ["In", 0.8219, 0.7628, 0.5166], ["Sb", 0.1419, 0.3606, 0.4364], ["Sb", 0.3899, 0.0989, 0.4284], ["Sb", 0.1319, 0.8689, 0.4371], ["Sb", 0.3937, 0.6099, 0.4404], ["Sb", 0.6332, 0.3784, 0.4376], ["Sb", 0.8598, 0.1265, 0.4359], ["Sb", 0.6493, 0.852, 0.4454], ["Sb", 0.8783, 0.6251, 0.4483], ["In", 0.9976, 0.2494, 0.3897], ["In", 0.2442, 0.9934, 0.3851], ["In", 0.9977, 0.7457, 0.3908], ["In", 0.2552, 0.5023, 0.389], ["In", 0.5031, 0.2534, 0.3886], ["In", 0.7393, 0.9905, 0.3895], ["In", 0.508, 0.7531, 0.3916], ["In", 0.7559, 0.5072, 0.39], ["Sb", 0.125, 0.125, 0.3393], ["Sb", 0.375, 0.375, 0.3393], ["Sb", 0.125, 0.625, 0.3393], ["Sb", 0.375, 0.875, 0.3393], ["Sb", 0.625, 0.125, 0.3393], ["Sb", 0.875, 0.375, 0.3393], ["Sb", 0.625, 0.625, 0.3393], ["Sb", 0.875, 0.875, 0.3393], ["In", 0.0, 0.0, 0.2909], ["In", 0.25, 0.25, 0.2909], ["In", 0.0, 0.5, 0.2909], ["In", 0.25, 0.75, 0.2909], ["In", 0.5, 0.0, 0.2909], ["In", 0.75, 0.25, 0.2909], ["In", 0.5, 0.5, 0.2909], ["In", 0.75, 0.75, 0.2909], ["Sb", 0.125, 0.375, 0.2424], ["Sb", 0.375, 0.125, 0.2424], ["Sb", 0.125, 0.875, 0.2424], ["Sb", 0.375, 0.625, 0.2424], ["Sb", 0.625, 0.375, 0.2424], ["Sb", 0.875, 0.125, 0.2424], ["Sb", 0.625, 0.875, 0.2424], ["Sb", 0.875, 0.625, 0.2424], ["In", 0.0, 0.25, 0.1939], ["In", 0.25, 0.0, 0.1939], ["In", 0.0, 0.75, 0.1939], ["In", 0.25, 0.5, 0.1939], ["In", 0.5, 0.25, 0.1939], ["In", 0.75, 0.0, 0.1939], ["In", 0.5, 0.75, 0.1939], ["In", 0.75, 0.5, 0.1939], ["Sb", 0.125, 0.125, 0.1454], ["Sb", 0.375, 0.375, 0.1454], ["Sb", 0.125, 0.625, 0.1454], ["Sb", 0.375, 0.875, 0.1454], ["Sb", 0.625, 0.125, 0.1454], ["Sb", 0.875, 0.375, 0.1454], ["Sb", 0.625, 0.625, 0.1454], ["Sb", 0.875, 0.875, 0.1454], ["In", 0.996, 0.0044, 0.0946], ["In", 0.244, 0.2561, 0.0957], ["In", 0.9976, 0.5032, 0.0961], ["In", 0.2445, 0.7522, 0.0971], ["In", 0.5025, 0.0009, 0.0948], ["In", 0.749, 0.251, 0.0941], ["In", 0.5017, 0.4959, 0.0966], ["In", 0.7414, 0.7619, 0.0948], ["Sb", 0.1294, 0.3909, 0.0448], ["Sb", 0.3735, 0.1318, 0.0474], ["Sb", 0.1099, 0.8641, 0.049], ["Sb", 0.3793, 0.6287, 0.0518], ["Sb", 0.6174, 0.3737, 0.0434], ["Sb", 0.8737, 0.1343, 0.0408], ["Sb", 0.6131, 0.8746, 0.0403], ["Sb", 0.8747, 0.6375, 0.048], ["In", 0.9941, 0.2813, 0.9963], ["In", 0.2779, 0.9634, 0.0131], ["In", 0.0162, 0.7139, 0.9906], ["In", 0.2431, 0.5395, 0.9988], ["In", 0.4993, 0.2393, 0.9924], ["In", 0.714, 0.0325, 0.9966], ["In", 0.473, 0.7449, 0.9917], ["In", 0.7156, 0.5425, 0.007], ["Sc", 0.2371, 0.3597, 0.6519], ["Sc", 0.1726, 0.8617, 0.627], ["O", 0.1088, 0.3516, 0.8583], ["Sc", 0.006, 0.7193, 0.7062], ["Sc", 0.2093, 0.5968, 0.6447], ["Sc", 0.7258, 0.9938, 0.7255], ["Sc", 0.0149, 0.3047, 0.9031], ["O", 0.3292, 0.4971, 0.6584], ["O", 0.3448, 0.0573, 0.8351], ["Sc", 0.0462, 0.3809, 0.5826], ["Sc", 0.622, 0.3742, 0.8059], ["O", 0.1514, 0.3071, 0.5539], ["O", 0.2007, 0.2127, 0.6412], ["O", 0.5061, 0.5411, 0.5501], ["Sc", 0.2608, 0.2161, 0.5782], ["Sc", 0.1817, 0.6475, 0.7571], ["O", 0.5038, 0.3161, 0.8383], ["O", 0.2535, 0.7108, 0.9025], ["O", 0.1712, 0.6754, 0.9827], ["Sc", 0.0539, 0.1924, 0.5349], ["O", 0.2802, 0.7358, 0.6489], ["O", 0.8639, 0.7441, 0.7238], ["Sc", 0.0006, 0.5078, 0.6613], ["O", 0.0682, 0.9619, 0.7448], ["Sc", 0.9692, 0.7453, 0.6097], ["Sc", 0.6625, 0.048, 0.8185], ["O", 0.3832, 0.8433, 0.7579], ["O", 0.2494, 0.6791, 0.8083], ["Sc", 0.5915, 0.5964, 0.8275], ["Sc", 0.1711, 0.236, 0.8305], ["O", 0.6044, 0.6414, 0.9849], ["O", 0.464, 0.0212, 0.5393], ["O", 0.5282, 0.3358, 0.5292], ["O", 0.1476, 0.6243, 0.4963], ["O", 0.3816, 0.8247, 0.845], ["Sc", 0.8225, 0.4772, 0.8322], ["O", 0.7713, 0.316, 0.8142], ["Sc", 0.4986, 0.1195, 0.7102], ["Sc", 0.4874, 0.1844, 0.5363], ["Sc", 0.0353, 0.8623, 0.7944], ["O", 0.9116, 0.8962, 0.5158], ["O", 0.4281, 0.0168, 0.669], ["Sc", 0.3954, 0.4129, 0.8128], ["O", 0.7081, 0.0138, 0.5945], ["O", 0.0242, 0.1374, 0.6915], ["Sc", 0.882, 0.5021, 0.9246], ["Sc", 0.0127, 0.9696, 0.6868], ["Sc", 0.2343, 0.9308, 0.7508], ["O", 0.5901, 0.117, 0.9783], ["Sc", 0.3766, 0.4912, 0.7153], ["Sc", 0.414, 0.4914, 0.6026], ["O", 0.9165, 0.6497, 0.6582], ["O", 0.3362, 0.2067, 0.5262], ["O", 0.446, 0.1686, 0.7629], ["O", 0.6397, 0.689, 0.88], ["O", 0.8026, 0.2486, 0.7065], ["Sc", 0.4177, 0.9874, 0.5938], ["O", 0.3458, 0.8432, 0.9799], ["Sc", 0.7597, 0.7239, 0.7655], ["Sc", 0.5542, 0.9161, 0.668], ["Sc", 0.6196, 0.6212, 0.5768], ["O", 0.9102, 0.4725, 0.6119], ["O", 0.1775, 0.9088, 0.8878], ["O", 0.4503, 0.635, 0.8511], ["O", 0.6776, 0.6653, 0.7141], ["O", 0.0594, 0.7734, 0.8449], ["O", 0.9456, 0.3156, 0.5449], ["O", 0.5304, 0.4031, 0.6199], ["Sc", 0.2192, 0.8299, 0.9432], ["O", 0.879, 0.3889, 0.8792], ["O", 0.5186, 0.5343, 0.7023], ["O", 0.4975, 0.4834, 0.9155], ["O", 0.9879, 0.5923, 0.9488], ["O", 0.1427, 0.2681, 0.7664], ["O", 0.5262, 0.4902, 0.792], ["O", 0.7074, 0.1083, 0.7672], ["Sc", 0.883, 0.5254, 0.557], ["O", 0.0846, 0.5819, 0.8674], ["Sc", 0.4948, 0.7662, 0.8854], ["O", 0.8607, 0.5977, 0.8715], ["Sc", 0.7783, 0.7192, 0.6745], ["Sc", 0.3976, 0.7169, 0.8011], ["O", 0.6572, 0.3575, 0.748], ["O", 0.6969, 0.84, 0.6534], ["O", 0.5615, 0.9811, 0.7262], ["O", 0.2304, 0.3759, 0.71], ["O", 0.733, 0.0421, 0.9341], ["O", 0.0378, 0.8235, 0.6647], ["O", 0.3116, 0.2723, 0.8131], ["O", 0.6876, 0.6271, 0.633], ["O", 0.2749, 0.7352, 0.5431], ["Sc", 0.7891, 0.731, 0.8691], ["O", 0.9316, 0.1637, 0.7739], ["O", 0.9693, 0.0115, 0.6286], ["O", 0.0665, 0.7834, 0.936], ["O", 0.7207, 0.5677, 0.7893], ["O", 0.2484, 0.5206, 0.9371], ["O", 0.9704, 0.9521, 0.8356], ["O", 0.187, 0.8975, 0.8052], ["O", 0.142, 0.1114, 0.5734], ["Sc", 0.6794, 0.8666, 0.5932], ["Sc", 0.6464, 0.5199, 0.7371], ["O", 0.9455, 0.3758, 0.9507], ["O", 0.5584, 0.2084, 0.5907], ["O", 0.7396, 0.5216, 0.9453], ["Sc", 0.1616, 0.4848, 0.8371], ["O", 0.8211, 0.1526, 0.6333], ["O", 0.3846, 0.3838, 0.7557], ["O", 0.2043, 0.7987, 0.7241], ["Sc", 0.8041, 0.257, 0.8678], ["O", 0.5284, 0.8863, 0.6089], ["O", 0.2402, 0.0892, 0.7302], ["O", 0.1964, 0.9831, 0.9612], ["O", 0.6723, 0.0361, 0.6705], ["O", 0.3755, 0.2223, 0.6877], ["O", 0.5871, 0.1408, 0.4937], ["Sc", 0.861, 0.2192, 0.5784], ["O", 0.8529, 0.8481, 0.8956], ["O", 0.5515, 0.1045, 0.8542], ["Sc", 0.6296, 0.3528, 0.5749], ["Sc", 0.682, 0.3258, 0.689], ["Sc", 0.2025, 0.0165, 0.846], ["O", 0.069, 0.2126, 0.9489], ["O", 0.4964, 0.2478, 0.9302], ["O", 0.0363, 0.5092, 0.5452], ["O", 0.103, 0.1237, 0.4863], ["O", 0.2848, 0.5837, 0.5902], ["Sc", 0.2181, 0.7807, 0.8509], ["Sc", 0.9261, 0.244, 0.6723], ["Sc", 0.7604, 0.4826, 0.6317], ["O", 0.8964, 0.672, 0.5612], ["O", 0.0648, 0.8536, 0.5846], ["Sc", 0.3072, 0.2541, 0.7443], ["Sc", 0.603, 0.5901, 0.9291], ["Sc", 0.1279, 0.621, 0.9232], ["O", 0.6793, 0.2527, 0.8995], ["O", 0.1723, 0.1395, 0.8797], ["Sc", 0.3589, 0.7356, 0.5943], ["O", 0.5673, 0.9325, 0.8121], ["O", 0.5178, 0.9093, 0.8997], ["Sc", 0.4598, 0.9628, 0.8518], ["O", 0.5761, 0.2174, 0.6725], ["O", 0.3396, 0.3436, 0.6058], ["O", 0.7355, 0.2578, 0.5475], ["O", 0.7229, 0.4989, 0.5701], ["Sc", 0.4589, 0.2621, 0.6326], ["Sc", 0.432, 0.1776, 0.8205], ["O", 0.168, 0.9982, 0.6551], ["O", 0.1075, 0.1026, 0.8092], ["Sc", 0.3651, 0.5668, 0.9007], ["O", 0.103, 0.5923, 0.697], ["O", 0.7061, 0.8651, 0.7565], ["O", 0.9835, 0.0032, 0.9174], ["O", 0.7318, 0.4715, 0.6889], ["O", 0.099, 0.6589, 0.609], ["O", 0.3325, 0.6295, 0.7352], ["O", 0.9907, 0.3841, 0.696], ["Sc", 0.1646, 0.6256, 0.556], ["Sc", 0.7979, 0.2313, 0.7637], ["Sc", 0.5605, 0.6532, 0.6696], ["O", 0.9439, 0.5104, 0.803], ["Sc", 0.5598, 0.3551, 0.8945], ["O", 0.7901, 0.0828, 0.849], ["Sc", 0.2909, 0.0984, 0.6674], ["O", 0.7264, 0.3327, 0.6271], ["Sc", 0.1031, 0.3991, 0.7395], ["Sc", 0.954, 0.0984, 0.8265], ["O", 0.8474, 0.7421, 0.8152], ["Sc", 0.3462, 0.7614, 0.7063], ["O", 0.1584, 0.5021, 0.7774], ["Sc", 0.6026, 0.1286, 0.9178], ["O", 0.485, 0.6464, 0.6148], ["O", 0.9441, 0.1927, 0.8738], ["Sc", 0.9543, 0.9525, 0.5708], ["O", 0.5548, 0.716, 0.7891], ["Sc", 0.9773, 0.6434, 0.8252], ["Sc", 0.8407, 0.0008, 0.8984], ["O", 0.8519, 0.8607, 0.6008], ["Sc", 0.816, 0.9897, 0.641], ["O", 0.8616, 0.97, 0.6977], ["O", 0.4626, 0.6821, 0.932], ["Sc", 0.6693, 0.1434, 0.6268], ["O", 0.3081, 0.4814, 0.8534], ["O", 0.6835, 0.7487, 0.5517], ["O", 0.9922, 0.2544, 0.6175], ["O", 0.3093, 0.8845, 0.5989], ["Sc", 0.5481, 0.8562, 0.7608], ["Sc", 0.0836, 0.1279, 0.7487], ["O", 0.934, 0.1023, 0.5511], ["O", 0.4979, 0.7836, 0.6921], ["Sc", 0.1129, 0.0781, 0.9292], ["O", 0.6555, 0.4595, 0.8552], ["Sc", 0.0135, 0.8659, 0.8902], ["Sc", 0.0811, 0.1215, 0.6266], ["O", 0.0421, 0.7152, 0.7683], ["O", 0.3704, 0.132, 0.6091], ["O", 0.1251, 0.4531, 0.6315]]}, "definitions": "The barrier for holes is the channel's valence edge less the insulator's, and that for electrons is the insulator's conduction edge less the channel's. By our own rule, the glass's valence edge passes over one filled level for every 20 anions, which in oxides usually puts it 0.2 to 0.7 eV under the highest, and with nitrogen can put it further. Its conduction edge passes over up to as many empty levels that are spread over fewer than ten atoms.", "notes_on_the_results": {"caveats": ["The channel has next to no gap in this calculation, and any that the real one has would lower the barrier for electrons."]}, "run_times": ["r²SCAN and HSE06 on the channel's crystal in our DFT code (8 atoms): 59 s on 16 vCPUs (AMD EPYC).", "melt, quench and vibrations of the glass with PET-MAD, 6 runs (105 atoms): 959 to 2,937 s each on 4 vCPUs (AMD EPYC, Intel Xeon).", "r²SCAN relaxation of the glass in our DFT code, 6 runs (105 atoms): 75 to 466 s each on 16 vCPUs (AMD EPYC, Intel Xeon).", "levels of the glass in our DFT code, once with HSE06 and twice with dielectric-dependent PBE0, 6 runs (105 atoms): 253 to 497 s each on 16 vCPUs (AMD EPYC).", "melt and quench of the insulator on the channel with PET-MAD, 10 runs (285 atoms): 761 to 2,322 s each on 16 vCPUs (AMD EPYC, Intel Xeon).", "r²SCAN relaxation of the stack in our DFT code, 10 runs (285 atoms): 417 to 1,262 s each on 16 vCPUs (AMD EPYC, Intel Xeon)."]}